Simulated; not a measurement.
{"formula": "Bi3SbS6", "space_group": "P2_1/m", "property": "point defect", "of": {"defect": "S vacancy", "site": ["S", "2e", 0.7494, 0.25, 0.2005]}, "method": {"name": "DD-RSH-CAM supercell at one k-point, with the atoms held where r²SCAN+rVV10 left them after a search in PBEsol, and corrected for its size", "program": "VASP 6.6.1, with our DFT code for the band gap and the permittivities, and pydefect 0.10.1 for the correction", "known_error": "Seven anion vacancies' levels were 0.2 eV from measured ones on average."}, "notes": ["Only the nearest neighbours are listed, so longer bonds may be left out.", "The remaining notes are on the crystal's structure and ground state.", "Without spin–orbit coupling, the gap in r²SCAN+rVV10 of a compound of Pb, Bi or Po can be far wider than the real one, as it is in PbTe and Bi₂Te₃.", "With spin–orbit coupling a gap in r²SCAN+rVV10 is usually too narrow, so it needn't be nearer the real one than the gap without."], "caution": "Some of these results are doubtful; see the notes after them.", "values": {"host_band_gap_eV": 1.47, "stable_charges": [2, 0], "further_charges_may_be_stable": true, "transition_levels": [{"charges": "+2/0", "above_valence_band_eV": 1.12, "below_conduction_band_eV": 0.35}]}, "structure": {"cell": {"a": 11.704, "b": 3.963, "c": 11.736, "beta": 107.53}, "sites": [["Bi", "2e", 0.0379, 0.25, 0.335], ["Bi", "2e", 0.4245, 0.25, 0.8485], ["Bi", "2e", 0.6555, 0.25, 0.571], ["Sb", "2e", 0.8138, 0.25, 0.0152], ["S", "2e", 0.0436, 0.25, 0.8898], ["S", "2e", 0.2293, 0.25, 0.2636], ["S", "2e", 0.3933, 0.25, 0.0678], ["S", "2e", 0.4298, 0.25, 0.6042], ["S", "2e", 0.7494, 0.25, 0.2005], ["S", "2e", 0.8746, 0.25, 0.5114]], "relaxed_in": "r²SCAN+rVV10", "starting_structure": "a calculated one from the Alexandria database"}, "ground_state": {"method": "r²SCAN+rVV10", "program": "our DFT code", "energy_above_hull_meV_per_atom": 32, "magnetic_order": "none"}, "notes_on_the_results": {"notes": ["Charges from +4 to 0 were calculated, in a supercell of 60 atoms whose images lie 11.7 Å apart. There, at one mean-value k-point, away from Γ, VASP relaxed 17 defect structures with PBEsol, and then, with r²SCAN+rVV10, the best at each charge that the defect held. A relaxation stops, often at its first step in the second functional, once it is predicted to gain under 4 meV more in the first or 8 meV in the second, and that gain is counted. One that runs out of steps may have up to 50 meV left. The size correction (after Kumagai and Oba) uses a static permittivity taken as 24 to 126 by axis. In our DFT code's perturbation theory with r²SCAN a polar vibration is too near zero in frequency to fix the permittivity, and that vibration is taken as real and very soft. Of three sites it is on the one that is lowest at a charge of +2, by 0.29 and 0.45 eV in PBEsol. Its other charges were started only there, and on another site its levels may differ. Of the six sites that S has, only three were calculated.", "VASP then ran DD-RSH-CAM on three of the defect's structures and on the perfect cell, with the atoms held. Those are the states that were stable in r²SCAN or might become so, and the hybrid hasn't tested any other charge. The valence-band top is the perfect cell's highest level, moved by r²SCAN's step from its k-point to the true top, and the gap of 1.5 eV is DD-RSH-CAM's by our DFT code. These values leave out spin–orbit coupling, which narrows the ground state's gap by 0.30 eV. DD-RSH-CAM's share of exact exchange falls from 100% at short range to 9% at long range, which is the inverse of the crystal's electronic permittivity, and is half way between at 0.4 Å.", "As the Fermi level rises through the gap, the defect's charge goes from +2 to 0. (+2/0) lies 1.12 eV above the valence-band top and 0.35 eV below the conduction-band bottom. It takes more than one electron at once (negative U), and there the charge +1 lies 0.22 eV higher. No negative state was found to be stable in the gap.", "Counting from the valence-band top, the study from r²SCAN+rVV10's energies, in HSE06's gap of 1.5 eV, has (+2/0) at 1.16 eV. That puts (+2/0) 0.38 eV below HSE06's conduction-band bottom.", "At a charge of +2, one Sb atom nearby moves 1.2 Å away from the site, and then has 5 S at 2.53 to 2.93 Å. At a charge of 0, one Sb atom nearby moves 1.2 Å away from the site, and then has 4 S at 2.50 to 3.05 Å.", "At a charge of +1, DD-RSH-CAM leaves a force of 0.9 eV/Å, net of any in the perfect cell, on an atom of a localised state that misses being stable by 0.22 eV, so that state might gain up to some tenths of an eV by relaxing.", "No run was made at a negative charge, since the search stops where PBEsol shows no level of the defect's own for more electrons, so such a state isn't ruled out."]}, "run_times": {"this_property": ["Our DFT code, r²SCAN DFPT permittivity and Born charges with their ground state (20 atoms, 48 k-points, further k-points of its own for the field's response): 11 min on 4 vCPUs (Intel Xeon 6975P-C).", "Our DFT code, RPA@r²SCAN dielectric matrix at one q-point with its ground state (20 atoms, 2 k-points, 2,165 empty bands, 100 eV screening cutoff): 56 s on 16 vCPUs (AMD EPYC).", "Our DFT code, DD-RSH-CAM single point (20 atoms, 36 k-points): 11 min on 32 vCPUs (AMD EPYC).", "Our DFT code, DD-RSH-CAM's screened stand-in single point with band energies (20 atoms, 36 k-points, bands at 8 k-points): 74 min on 32 vCPUs (AMD EPYC).", "Our DFT code, r²SCAN single point (20 atoms, 18 k-points): 9 s on 4 vCPUs (AMD EPYC).", "Our DFT code, r²SCAN single point (20 atoms, 84 k-points): 10 s on 16 vCPUs (AMD EPYC).", "Our DFT code, r²SCAN single point with band energies, 4 runs (20 atoms): from 7 s (48 k-points, bands at 4 k-points) to 19 s (18 k-points, bands at 72 k-points) on 16 vCPUs (AMD EPYC), summing to 44 s.", "Our DFT code, HSE06 single point with band energies (20 atoms, 36 k-points, bands at 7 k-points): 45 min on 32 vCPUs (AMD EPYC).", "Our DFT code, r²SCAN DFPT Γ-point phonons, permittivity and Born charges with their ground state (20 atoms, 48 k-points, further k-points of its own for the field's response): 3.4 min on 16 vCPUs (AMD EPYC).", "Our DFT code, r²SCAN DFPT Γ-point phonons with their ground state (20 atoms, 192 k-points): 4.7 min on 16 vCPUs (AMD EPYC).", "pydefect, finite-size charge corrections, 17 runs: 2 to 3 s each on 4 vCPUs, summing to 43 s.", "Its runs, timed or not, include those on the perfect crystal, and the semilocal search for the defect's structures."]}}